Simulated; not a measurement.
{"reaction": "[NbF₄(OH)(H₂O)] + HF ⇌ [NbF₅(H₂O)₂]", "what": "Exchange of hydroxide, oxide or water for HF, to give Nb(V) with 5 × fluoride, at a net charge of 0", "ligand": {"name": "fluoride", "as_a_neutral_molecule": "HF", "SMILES_without_its_movable_protons,_and_with_its_donors_numbered": "[F-:1]"}, "about": "An equilibrium in water at 25 °C and infinite dilution, of the sort that decides what wet etches, cleans and polishes dissolve and keep in solution. A complex here has one central atom, and is given in its lowest form found, with whatever number of bound waters that has. Ions and ligands are crossed to fill series, so many of these species would really precipitate, polymerise or react further, or form too slowly to be seen, and none of that is considered.", "series": ["Exchange of hydroxide, oxide or water for HF, to give M(V) with 5 × fluoride, at a net charge of 0", "Exchange of hydroxide, oxide or water for L, with a charge of 0, to give Nb(V) with 5 × L, at a net charge of 0", "Exchange of hydroxide, oxide or water for HF, to give Nb(V) with n × fluoride, at a net charge of 0", "Exchange of hydroxide, oxide or water for HF, to give Nb(V) with 5 × fluoride, at a net charge of q"], "method": {"solvent": "There are two models of the water, both inside a continuum. The fuller one gives each solute 12 explicit outer waters, beyond any that are bound to its centre. The other has no outer waters. The continuum has no hydrogen bonds, and hydrates small or highly charged ions too weakly, so without outer waters a reaction that neutralises charge is often too favourable by many powers of ten.", "structures": "The learned potential OrbMol-v2, with a cheap continuum and corrections from DFT, searched the number of bound waters, the donors, the protons' places, the shape and the conformation. The lowest forms were then relaxed in B3LYP-D4 by PySCF, in C-PCM water with SMD's radii, with def2-SVP on H to F, def2-TZVP on heavier atoms (less the main groups' f functions), and diffuse functions on N, chalcogens and halogens. They were ranked by their free energy in ωB97M-V, the main method, less 8 kJ/mol for each bound water, which is our estimate of its gain from outer waters. The lowest was given outer waters, as were any close second and any likely form with one or two more bound waters, which may last only among outer ones. The lowest of those was then taken, by that method and the potential's vibrations, or by DFT's own where those were in doubt. It's used in every method. The model with no outer waters uses the form from which that cluster was begun, which needn't be its own lowest. Except under its clusters, a species is described below as it is with no outer waters.", "outer_waters": "The learned potential searched about 250 arrangements of the outer waters on that form, and B3LYP-D4 relaxed the whole of the likeliest cluster in which the solute keeps its protons and ligands. Its vibrations are from one-sided differences of DFT's forces, less the potential's estimate of their anharmonic error. A solute X has the chemical potential of X(H₂O)₁₂, less that of (H₂O)₁₂ at a twelfth of the liquid's concentration. One minimum so stands for the liquid's many arrangements. Bound waters may come off as it relaxes, which leaves more than 12 outer ones, and those further ones are subtracted at water's own chemical potential. The solute's conformation isn't searched again among the waters, so it may keep an inner hydrogen bond that they would really open. A free ligand, or an ion with only water's ligands, usually has the mean of two or three independent searches. Any CCSD(T) value with outer waters is ωB97M-V's, plus what CCSD(T) changes in the reaction without them, in which each proton is for this counted as H₃O⁺ less H₂O. There is none if a species has another form among the waters.", "free_energies": "All methods share the terms for nuclear motion: a rigid rotor with B3LYP-D4's unscaled harmonic vibrations, from differences of its forces, with Grimme's free-rotor entropy for modes under about 100 cm⁻¹. Small imaginary wavenumbers, which waters' nearly free turns often give, count as real. The terms include the spin's multiplicity and the symmetry number, which for a complex and its clusters is that of its donors on the nearest ideal polyhedron, halved if it's chiral and its ligand isn't. A linear complex has the whole molecule's, if that is larger. Other forms, conformers and orbital degeneracy aren't counted. Solutes are at 1 mol/L, and water is the pure liquid.", "stand_ins": "So it searched again, with a closed-shell element standing in for the centre, for the outer waters of [NbF₄(OH)(H₂O)], and for the outer waters of [NbF₅(H₂O)₂]. DFT relaxed both results with the real element, and the second was taken if it was clearly lower or a new form.", "energies": "Final energies are single points by PySCF, in the def2-TZVPD basis with density fitting, in SMD's continuum of water at 25 °C, with SMD18's radii for Br and I and at least 2 Å for each metal. Elements past Kr have def2's scalar-relativistic core potentials, and there is no other relativity, no spin–orbit coupling and no counterpoise correction. The second continuum is C-PCM, with 1.2 times the van der Waals radii (1.32 Å for H, and at least 2.4 Å for metals) and no surface tensions. The values in a vacuum are on the same structures. There most ions with two or more negative charges don't bind their last electrons, which only the basis holds in. CCSD(T) is a composite estimate of its basis limit in a vacuum, with ωB97M-V's solvation energy added: Hartree–Fock in quadruple zeta, MP2's correlation extrapolated from triple and quadruple zeta (both by PySCF), and Psi4's DLPNO-CCSD(T) less its local MP2 in triple zeta, with its normal cut-offs, but for a tight one on pairs and looser ones on triples. The bases are jun-cc-pV(n+d)Z for H, B to F and Al to Cl, cc-pwCVnZ for the d block, and aug-cc-pwCVnZ less its highest diffuse shell for the heavier p block, with core potentials from Cu on. The d block's outer cores and the heavier p block's d shells are correlated, and other cores are frozen. On 14 small reactions of ours, the local approximation was 0.014 eV (0.6% of their mean size) from canonical CCSD(T) on average, and at most 0.04 eV (3%), and bound every complex a little too weakly. The local approximation can err more for a metal's oxo ions than for other species. On seven such reactions it was within 0.04 eV of canonical CCSD(T) for four, and off by 1.0, 2.2 and 2.3 powers of ten for the rest, the last being for HMnO₄'s pKa with no outer waters, which it puts at −2.0 against the canonical −4.3 (about 50% off).", "water": "With outer waters, a water molecule's chemical potential is the step from (H₂O)₁₂ to (H₂O)₁₃, by the means of about 16 searches of each. Without them, it's that of one molecule in the continuum, at 55.34 mol/L.", "properties": "Charges, spins and Wiberg's bond orders are of ωB97M-V's orbitals in SMD, in intrinsic atomic orbitals that are built on the free atoms' Hartree–Fock orbitals. The frontier levels are that calculation's too, where the lowest empty one is often a diffuse state, and the dipole is about the centre of mass.", "tests": "Of 464 species that were searched again with twice the starts, 13 came out over 14 kJ/mol lower with outer waters, which is 2.5 powers of ten in a constant, and 13 as much higher. The largest fall was 25 kJ/mol. Of 925 searches of outer waters on ions that had several, 1 ended over 25 kJ/mol above their middle one, or the lower of two. Such a stray is left out, but wouldn't be noticed in a complex with a ligand, which nearly always has only one. In 189 reactions with no outer waters, ωB97M-V/def2-QZVPPD was 2.9 kJ/mol from the main method on average (4.2% of their free energies' mean size). In 189 reactions with no outer waters, ωB97M-V by Psi4 was 0.9 kJ/mol from the main method on average (1.3% of their free energies' mean size).", "runs": "The runs below include those on rival forms, whose warnings needn't apply to the forms that are used."}, "doubts": ["Some of these results are doubtful; see the notes after them."], "results": [{"model": "with 12 outer waters", "equation": "[NbF₄(OH)(H₂O)] + HF ⇌ [NbF₅(H₂O)₂]", "known_error": "We found too few measured constants of this sort to check it. As a rough guide, this is the check of our binding constants. Against 553 binding constants that were measured, or follow from measured constants, ωB97M-V's values with 12 outer waters were 2.5 powers of ten off on average (50% of their mean size), with a mean error of +1.8.", "scatter": "Independent searches of one solute's outer waters scatter by about 6 kJ/mol, which here is a standard deviation of about 1.5 in the value.", "log₁₀ K of exchange": {"ωB97M-V": 0.4, "PBE0-D3(BJ)": -2.6, "r²SCAN-D4": -0.9, "CCSD(T)": -0.2}, "agreement": "The 4 methods differ in sign, and span 3.0. They share the structures and the model of the water, whose errors aren't in that spread."}, {"model": "with no outer waters", "equation": "[NbF₄(OH)(H₂O)] + HF ⇌ [NbF₅(H₂O)₂]", "known_error": "We found too few measured constants of this sort to check it. As a rough guide, this is the check of our binding constants. Against 553 binding constants that were measured, or follow from measured constants, ωB97M-V's values with no outer waters were 9.3 powers of ten off on average (185% of their mean size), with a mean error of +9.3.", "log₁₀ K of exchange": {"ωB97M-V": 1.8, "PBE0-D3(BJ)": 0.7, "r²SCAN-D4": 3.4, "LC-ωPBE-D3(BJ)": 0.9, "CCSD(T)": 1.2}, "agreement": "The 5 methods agree in sign, and span 2.7, or 150% of ωB97M-V's value. They share the structures and the model of the water, whose errors aren't in that spread.", "in_another_continuum": {"ωB97M-V in C-PCM": 1.7}}], "free_energy's_parts_kJ_per_mol": {"ωB97M-V energy in a vacuum": -62.4, "ωB97M-V SMD solvation": 3.0, "B3LYP-D4 nuclear motion, with spin and symmetry": 49.4, "total with no outer waters": -10.0, "ωB97M-V change to the model with outer waters": 7.7, "total with 12 outer waters": -2.3}, "species": [{"species": "[NbF₄(OH)(H₂O)]", "spin": "singlet", "coordination_number": 6, "shape": "distorted octahedral", "opposite_each_other": ["F and F", "F and F", "H₂O and OH"], "bonds_to_the_centre": [{"donor": "F", "B3LYP-D4_lengths_Å": [1.91, 1.91, 1.915, 1.916], "ωB97M-V_bond_orders": [0.71, 0.71, 0.71, 0.7]}, {"donor": "OH", "B3LYP-D4_lengths_Å": [1.819], "ωB97M-V_bond_orders": [1.2]}, {"donor": "H₂O", "B3LYP-D4_lengths_Å": [2.258], "ωB97M-V_bond_orders": [0.28]}], "ωB97M-V_charges_e": {"Nb": 2.1, "F, on average": -0.52, "OH": -0.19, "H₂O": 0.19}, "most_positive_proton": {"on": "O", "ωB97M-V_charge_e": 0.455, "B3LYP-D4_bond_length_Å": 0.969}, "ωB97M-V_levels_eV": {"highest filled": -12.674, "lowest empty": -0.085}, "ωB97M-V_dipole_D": 1.82, "ωB97M-V_SMD_solvation_energy_kJ_per_mol": -80.7, "CCSD_T1_diagnostic": 0.0199, "B3LYP-D4_zero_point_energy_kJ_per_mol": 117.3, "symmetry_number": 4, "searched": {"relaxations by the learned potential": 352, "constitutions ranked by DFT": 15, "forms that DFT began to relax": 9}, "other_forms": [{"form": "[NbF₄(OH)(H₂O)₂]", "spin": "singlet", "shape": "pentagonal bipyramidal", "donors": {"F": 4, "OH": 1, "H₂O": 2}, "free_energy_above_it_with_no_outer_waters_kJ_per_mol": {"ωB97M-V": 23.0, "PBE0-D3(BJ)": 27.5, "r²SCAN-D4": 17.6, "LC-ωPBE-D3(BJ)": 30.8}}], "forms_compared_with_outer_waters": {"about": "Each is from its own search, and as DFT left it. Their free energies are by ωB97M-V and the learned potential's vibrations, and are unsure by about 10 kJ/mol. ", "forms": [{"form": "[NbF₄(OH)(H₂O)]", "spin": "singlet", "shape": "octahedral", "donors": {"F": 4, "OH": 1, "H₂O": 1}, "free_energy_kJ_per_mol": 0}, {"form": "[NbF₄(OH)(H₂O)₂]", "spin": "singlet", "shape": "pentagonal bipyramidal", "donors": {"F": 4, "OH": 1, "H₂O": 2}, "free_energy_kJ_per_mol": 4}]}, "its_clusters_with_outer_waters": [{"hydrogen_bonds_given_to_the_outer_waters": 3, "hydrogen_bonds_taken_from_them": 3, "ωB97M-V_charge_on_them_e": 0.29, "B3LYP-D4_bonds_to_the_centre_Å": {"F": [1.911, 1.918, 1.947, 1.956], "OH": [1.809], "H₂O": [2.199]}, "ωB97M-V_chemical_potential_less_that_with_no_outer_waters_kJ_per_mol": -8.7}]}, {"species": "HF", "spin": "singlet", "most_positive_proton": {"on": "F", "ωB97M-V_charge_e": 0.511, "B3LYP-D4_bond_length_Å": 0.936}, "ωB97M-V_most_negative_donor's_charge_e": -0.51, "ωB97M-V_levels_eV": {"highest filled": -14.327, "lowest empty": 2.126}, "ωB97M-V_dipole_D": 2.17, "ωB97M-V_SMD_solvation_energy_kJ_per_mol": -17.9, "CCSD_T1_diagnostic": 0.01, "B3LYP-D4_zero_point_energy_kJ_per_mol": 23.4, "symmetry_number": 1, "searched": {"relaxations by the learned potential": 88, "constitutions ranked by DFT": 1, "forms that DFT began to relax": 1}, "its_clusters_with_outer_waters": [{"hydrogen_bonds_given_to_the_outer_waters": 1, "hydrogen_bonds_taken_from_them": 2, "ωB97M-V_charge_on_them_e": 0.17, "ωB97M-V_chemical_potential_less_that_with_no_outer_waters_kJ_per_mol": -12.1}, {"hydrogen_bonds_given_to_the_outer_waters": 1, "hydrogen_bonds_taken_from_them": 1, "ωB97M-V_charge_on_them_e": 0.16, "ωB97M-V_chemical_potential_less_that_with_no_outer_waters_kJ_per_mol": -9.1}, {"hydrogen_bonds_given_to_the_outer_waters": 1, "hydrogen_bonds_taken_from_them": 2, "ωB97M-V_charge_on_them_e": 0.17, "ωB97M-V_chemical_potential_less_that_with_no_outer_waters_kJ_per_mol": -8.6}]}, {"species": "[NbF₅(H₂O)₂]", "spin": "singlet", "coordination_number": 7, "shape": "pentagonal bipyramidal", "opposite_each_other": ["F and F"], "bonds_to_the_centre": [{"donor": "F", "B3LYP-D4_lengths_Å": [1.904, 1.904, 1.921, 1.921, 1.936], "ωB97M-V_bond_orders": [0.74, 0.74, 0.71, 0.71, 0.67]}, {"donor": "H₂O", "B3LYP-D4_lengths_Å": [2.225, 2.226], "ωB97M-V_bond_orders": [0.36, 0.36]}], "ωB97M-V_charges_e": {"Nb": 2.15, "F, on average": -0.52, "H₂O, on average": 0.22}, "most_positive_proton": {"on": "O", "ωB97M-V_charge_e": 0.447, "B3LYP-D4_bond_length_Å": 0.973}, "ωB97M-V_levels_eV": {"highest filled": -12.883, "lowest empty": -0.585}, "ωB97M-V_dipole_D": 5.91, "ωB97M-V_SMD_solvation_energy_kJ_per_mol": -95.7, "CCSD_T1_diagnostic": 0.019, "B3LYP-D4_zero_point_energy_kJ_per_mol": 158.7, "symmetry_number": 2, "searched": {"relaxations by the learned potential": 352, "constitutions ranked by DFT": 10, "forms that DFT began to relax": 9}, "other_forms": [{"form": "[NbF₅(H₂O)]", "spin": "singlet", "shape": "octahedral", "donors": {"F": 5, "H₂O": 1}, "free_energy_above_it_with_no_outer_waters_kJ_per_mol": {"ωB97M-V": -6.8, "PBE0-D3(BJ)": -12.4, "r²SCAN-D4": -3.9, "LC-ωPBE-D3(BJ)": -14.3}}], "B3LYP-D4_harmonic_wavenumbers_cm⁻¹": "61 79 93 151 205 213 217 245 260 265 281 310 319 333 340 374 382 536 540 576 596 635 674 688 1544 1552 3719 3722 3810 3811", "B3LYP-D4_atoms_Å": "Nb 0.000 0.000 0.000; F -0.069 0.842 -1.725; F 1.731 0.830 -0.065; F 0.699 -1.595 -0.769; F -0.760 1.532 0.836; F -1.074 -1.123 1.155; O -1.965 -0.410 -0.960; O 1.114 -0.430 1.879; H -2.291 0.164 -1.674; H -2.719 -0.694 -0.415; H 1.853 0.140 2.152; H 0.630 -0.716 2.673", "forms_compared_with_outer_waters": {"about": "Each is from its own search, and as DFT left it. Their free energies are by ωB97M-V and the learned potential's vibrations, and are unsure by about 10 kJ/mol. ", "forms": [{"form": "[NbF₅(H₂O)₂]", "spin": "singlet", "shape": "capped trigonal prismatic", "donors": {"F": 5, "H₂O": 2}, "free_energy_kJ_per_mol": 0}, {"form": "[NbF₅(H₂O)]", "spin": "singlet", "shape": "octahedral", "donors": {"F": 5, "H₂O": 1}, "free_energy_kJ_per_mol": 5}]}, "its_clusters_with_outer_waters": [{"hydrogen_bonds_given_to_the_outer_waters": 4, "hydrogen_bonds_taken_from_them": 4, "ωB97M-V_charge_on_them_e": 0.31, "B3LYP-D4_bonds_to_the_centre_Å": {"F": [1.909, 1.934, 1.938, 1.948, 1.991], "H₂O": [2.129, 2.14]}, "ωB97M-V_chemical_potential_less_that_with_no_outer_waters_kJ_per_mol": -11.0}], "the_first_cluster's_B3LYP-D4_atoms_Å": "Nb 0.000 0.000 0.000; F -0.676 1.388 -1.172; F 0.660 1.588 0.885; F 1.600 0.112 -1.035; F -1.717 0.240 0.979; F 0.431 -1.900 -0.028; O -1.300 -0.947 -1.395; O 0.604 -0.589 1.966; H -2.079 -0.452 -1.798; H -1.612 -1.897 -1.224; H 0.537 0.067 2.733; H 0.262 -1.481 2.294; O -2.096 1.907 3.203; H -2.848 1.605 3.735; H -2.094 1.329 2.417; O -3.446 0.207 -2.386; H -3.893 0.478 -1.537; H -4.007 -0.484 -2.773; O -2.586 2.306 -4.003; H -2.946 1.567 -3.463; H -3.257 2.465 -4.683; O -2.230 -3.324 -0.898; H -1.501 -3.985 -0.872; H -2.910 -3.614 -1.561; O -4.208 -3.915 -2.632; H -3.984 -3.670 -3.543; H -4.902 -3.265 -2.351; O -2.875 -2.303 1.537; H -2.555 -1.391 1.413; H -2.677 -2.739 0.669; O -4.360 0.899 0.042; H -4.831 0.106 0.391; H -3.477 0.843 0.447; O 0.383 1.071 3.983; H -0.536 1.414 3.844; H 0.354 0.589 4.824; O -6.105 -2.188 -1.693; H -6.161 -1.340 -2.159; H -5.875 -1.952 -0.762; O -0.442 -2.868 2.779; H -0.531 -2.924 3.743; H -1.362 -2.772 2.436; O 0.162 -4.644 -0.563; H 0.209 -5.187 0.239; H 0.457 -3.757 -0.282; O -5.433 -1.516 0.892; H -4.584 -1.899 1.228; H -6.081 -1.623 1.604"}], "notes_on_the_results": {"doubts": ["[NbF₄(OH)(H₂O)]: Other clusters with outer waters were dropped as DFT relaxed them (in 4 attempts, a hydroxide or hydronium ion split off), so any that lasted may be untypical."]}, "run_times": ["a search by a learned potential (OrbMol-v2, with a cheap continuum), with single points by B3LYP-D4 in C-PCM water in PySCF, 4 runs (2 to 13 atoms): 18 to 122 s each on 8 vCPUs (AMD EPYC, Intel Xeon).", "relaxation of the likeliest forms by B3LYP-D4 in C-PCM water, in PySCF, 2 runs (12 to 13 atoms): 298 to 408 s each on 8 vCPUs (AMD EPYC, Intel Xeon).", "a search by a learned potential (OrbMol-v2, with a cheap continuum), with single points and forces by B3LYP-D4 in C-PCM water in PySCF, 2 runs (12 to 13 atoms): 106 to 163 s each on 8 vCPUs (AMD EPYC).", "relaxation of the likeliest forms by B3LYP-D4 in C-PCM water, in PySCF, 2 runs (2 to 3 atoms): 16 to 17 s each on 4 vCPUs (AMD EPYC).", "vibrations by B3LYP-D4 in C-PCM water, in PySCF, 4 runs (2 to 10 atoms): 5 to 171 s each on 4 vCPUs (AMD EPYC).", "def2-TZVPD single points in PySCF, in four functionals in SMD water, and in ωB97M-V also in C-PCM and a vacuum, 10 runs (2 to 13 atoms): 9 to 231 s each on 4 vCPUs (AMD EPYC, Intel Xeon).", "vibrations by B3LYP-D4 in C-PCM water, in PySCF, 2 runs (12 to 13 atoms): 132 to 140 s each on 16 vCPUs (AMD EPYC).", "a search for forms with more bound waters by a learned potential (OrbMol-v2, with a cheap continuum), with single points by B3LYP-D4 in C-PCM water in PySCF (13 atoms): 34 s on 8 vCPUs (AMD EPYC).", "a search of outer waters by a learned potential (OrbMol-v2, with a cheap continuum), 7 runs (38 to 49 atoms): 374 to 1,082 s each on 32 vCPUs (AMD EPYC, Intel Xeon).", "relaxation with outer waters by B3LYP-D4 in C-PCM water, in PySCF, 11 runs (38 to 49 atoms): 313 to 1,429 s each on 16 vCPUs (AMD EPYC, Intel Xeon).", "a search of outer waters by a learned potential (OrbMol-v2, with a cheap continuum), with a closed-shell stand-in for the centre, 4 runs (45 to 49 atoms): 681 to 1,259 s each on 32 vCPUs (AMD EPYC, Intel Xeon).", "def2-TZVPD single points in PySCF, in three functionals in SMD water, 4 runs (45 to 49 atoms): 828 to 1,073 s each on 16 vCPUs (AMD EPYC, Intel Xeon).", "vibrations with outer waters by B3LYP-D4 in C-PCM water, in PySCF, 7 runs (38 to 48 atoms): 856 to 1,397 s each on 32 vCPUs (AMD EPYC, Intel Xeon).", "def2-TZVPD single points in PySCF, in three functionals in SMD water, 3 runs (38 atoms): 551 to 857 s each on 8 vCPUs (AMD EPYC, Intel Xeon)."]}